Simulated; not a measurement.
{"fragment": "Ni(PF3)3", "formula": "NiP3F9", "face": "δ-Ni₂Si(100)", "about": "Part of a network of reactions for the thermal atomic layer deposition of Ni2Si on itself. The slab was cut from the crystal at rev-vdW-DF2's lattice (a = 5.016, b = 3.715, c = 7.040 Å), and is 6.9 Å thick, with its lowest 44% of atoms held and Ni outermost. In rev-vdW-DF2 it had the lowest surface energy, by only 1 to 3%, of 57 endings of 9 low-index faces that aren't polar, each in its smallest cell, at chemical potentials midway between those of the film's equilibria with its two neighbouring solids. In rev-vdW-DF2's tests of this slab with Cl, CO and an adatom, a finer k-mesh than the energies' moved an energy of adsorption by up to 0.007 eV (0.5%), a wider cell (where the site was the same) by 0.009 eV (0.7%), and more held layers by 0.07 eV (5.0%), where the percentages are of those energies' mean size. The film is taken to be this form of the crystal, though it may grow in another, or be amorphous.", "method": "Plane-wave PAW DFT. rev-vdW-DF2 made the structures and vibrations, from starts that learned potentials proposed, and r²SCAN+rVV10, optB88-vdW and RPBE are single points on those structures. optB88-vdW is close kin to rev-vdW-DF2, so their agreement shows little, and RPBE has no dispersion, so it binds large fragments too weakly. A star marks what is adsorbed. Each fragment is alone in its cell on a clean face, where a film that grows is crowded and rough. Energies are electronic, with no zero-point energy unless they say so. The slab is Ni72Si36, with its lowest 48 atoms held, in a cell of 1.57 nm² by 25 Å, with a dipole correction. Its k-mesh is 2×2 shifted for structures and 2×2 shifted for energies, which are extrapolated from a Gaussian smearing of 0.2 eV. Each energy had a search for lower electronic states. rev-vdW-DF2's also tested for a magnet, and the other methods have spin only where it found one. Free molecules and solids were relaxed in rev-vdW-DF2 too, in cells and meshes of their own, and each method has one cutoff for them and the slab. Atoms count as bonded within 1.22 times the sum of their covalent radii plus 0.1 Å, and hollows of different stacking aren't told apart. Wavenumbers are with the slab held still, so by the reduced mass the stretch of a bond to one of its atoms is too low, by up to about half where that atom is much the lighter.", "search": "The learned potential PET-MAD relaxed 112 starts, which were made by docking it at random sites. It then tried 96 changes to the lowest. Another learned potential relaxed 144 more starts. DFT relaxed 6 of the proposed structures.", "known_errors": ["Against 9 binding energies of H, O and small molecules on Ru, Rh and Ir, derived from measurements, the mean absolute error was 0.33 eV (29% of the mean size) in rev-vdW-DF2, 0.49 (43%) in r²SCAN+rVV10, 0.33 (29%) in optB88-vdW and 0.29 (25%) in RPBE. In rev-vdW-DF2, all of them were too strong. RPBE's error is mostly that of NH₃ and two alkanes, which it binds too weakly or not at all. In rev-vdW-DF2, 7 differences between them of over 0.2 eV (0.61 on average) were 25% off, and 100% had the right sign. So rev-vdW-DF2 missed our pass mark (0.2 eV and 25%, with differences under 50% off and 85% right in sign). Trends between faces are barely tested. No measured case had a halogen, a precursor or a large ligand, or was on Mo or a compound.", "In all 26 whole reactions that were checked against tabulated enthalpies (of metal halides, carbonyls and RuO₄), all four methods put the way from the gaseous precursor to the film too far uphill, by a mean 1.6 to 1.9 eV a molecule (47% to 57% of the mean size). Their spread doesn't show this error, and how it's shared among the steps is unknown.", "A random 75 early fragments were searched again, about three times as hard and from another seed. In rev-vdW-DF2 that found a state over 0.1 eV lower (3% of a mean formation energy) in 6 of them, by at most 0.8 eV. The larger ones among them had had about 50 to 65 starts on PET-MAD, where later ones have 112."], "first_starts_that_became_something_else_on_PET-MAD": {"Ni(PF3)* + 2 PF3*": 23, "Ni(PF3)2* + PF3*": 18, "Ni(PF2)(PF3)* + PF3* + F*": 18, "Ni(PF2)(PF3)2* + F*": 11, "others": 33}, "doubts": ["Some of these results are doubtful; see the notes after them."], "notes_on_the_results": {"doubts": ["It has a pose in rev-vdW-DF2 that counts as broken, though its Ni–P distance is only 3.04 Å, so whether it stays whole depends on where a bond is taken to end."]}, "run_times": ["a search for a fragment's poses with the learned potential PET-MAD (121 atoms): 1,901 s on 16 vCPUs (AMD EPYC).", "relaxations with a learned potential, and not DFT (121 atoms): 45 s on one shared H100.", "rev-vdW-DF2 relaxation of a slab, 7 runs (108 to 121 atoms): 70 to 1,030 s each on 16 vCPUs (AMD EPYC, Intel Xeon).", "rev-vdW-DF2 single point on a slab, with a search for lower electronic states, 2 runs (108 atoms): 65 to 739 s each on 16 vCPUs (AMD EPYC).", "r²SCAN+rVV10 single point on a slab, with a search for lower electronic states (108 atoms): 272 s on 16 vCPUs (AMD EPYC).", "optB88-vdW single point on a slab, with a search for lower electronic states (108 atoms): 76 s on 16 vCPUs (AMD EPYC).", "RPBE single point on a slab, with a search for lower electronic states (108 atoms): 70 s on 16 vCPUs (AMD EPYC)."]}